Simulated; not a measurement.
{"formula": "CH4N2S", "space_group": "Pnma", "property": "orbital make-up of the electronic states", "method": {"name": "r²SCAN+rVV10, with Löwdin's projections of the states", "program": "our DFT code", "known_error": "In our tests on 61 crystals, our DFT code and VASP agreed within 0.05 eV on a centre and 1 point on a share nine times in ten, but another choice of orbitals often changes a share by 10 to 60% of itself, and typically moves a centre by 0.1 eV, or by 0.3 for an early metal's d and 0.7 for a metal's p."}, "notes": ["Our DFT code projects the states on free atoms' orbitals, made orthogonal by Löwdin's method, and our own script averages over energy, so counts and shares are approximate.", "A shell's centre is the mean energy of the middle 80% of its filled states, over all its element's atoms, and its marks are the means around their 10% and 90% points. Its count includes its share of the bonds, so a formally empty shell has one too.", "Energies are from the valence-band top, and states are counted down to −12 eV. A shell may have gaps between its marks, so its centre is a mean and needn't be a level. Weight in a distant band can pull a mark far out, and the centre too.", "The shares of the highest filled and the lowest empty state are means over any states that are degenerate with them. Those within 0.3 eV can differ, since a flatter band nearby can outweigh that state.", "The rest of the states lies in shells that aren't named, such as most elements' outer s, or in no orbital, as between the atoms.", "The remaining notes are on the crystal's structure and ground state.", "In a crystal of molecules, the gap in r²SCAN+rVV10 was typically 35 to 45% narrower than by G₀W₀ in our tests."], "caution": "Some of these results are doubtful; see the notes after them.", "values": {"filled_shells": {"C 2p": {"electrons_per_atom": 1.9, "centre_eV": -6.3, "lower_mark_eV": -9.8, "upper_mark_eV": -4.3}, "H 1s": {"electrons_per_atom": 0.5, "centre_eV": -8.31, "lower_mark_eV": -10.7, "upper_mark_eV": -5.2}, "N 2p": {"electrons_per_atom": 4.0, "centre_eV": -6.11, "lower_mark_eV": -10.0, "upper_mark_eV": -1.4}, "S 3p": {"electrons_per_atom": 4.5, "centre_eV": -1.54, "lower_mark_eV": -4.9, "upper_mark_eV": -0.5}}, "shares_within_0.3_eV_of_the_valence_band_top_percent": {"S 3p": 80, "N 2p": 17, "C 2p": 1, "the rest": 1}, "shares_within_0.3_eV_of_the_conduction_band_bottom_percent": {"C 2p": 44, "N 2p": 29, "S 3p": 8, "H 1s": 5, "the rest": 14}, "shares_of_the_highest_filled_state_percent": {"S 3p": 80, "N 2p": 17, "C 2p": 1, "the rest": 1}, "shares_of_the_lowest_empty_state_percent": {"C 2p": 44, "N 2p": 28, "S 3p": 8, "H 1s": 4, "the rest": 15}}, "structure": {"cell": {"a": 7.338, "b": 8.417, "c": 5.365}, "sites": [["C", "4c", 0.0992, 0.25, 0.1677], ["H", "8d", 0.0922, 0.009, 0.2133], ["H", "8d", 0.1817, 0.1171, 0.4632], ["N", "8d", 0.1367, 0.1142, 0.2847], ["S", "4c", 0.5094, 0.25, 0.6267]], "relaxed_in": "r²SCAN+rVV10", "starting_structure": "a measured one from the Crystallography Open Database"}, "ground_state": {"method": "r²SCAN+rVV10", "program": "our DFT code", "energy_above_hull_meV_per_atom": 20, "magnetic_order": "none"}, "notes_on_the_results": {"notes": ["What a shell has below the lowest energy that is counted, as in the 2s bands of N, O and F, is left out, so its count can be short. That limit may run through a band here, so the marks and centres of H 1s and N 2p may depend on it.", "The remaining notes are on the crystal's structure and ground state.", "Its volume ends 8% smaller than in the measured structure from which it began. The calculation leaves out thermal and zero-point expansion."]}, "run_times": {"this_property": ["Our DFT code, r²SCAN+rVV10 single point with density of states (32 atoms, 60 k-points, 616-point k-mesh for the density of states): 25 s on 16 vCPUs (AMD EPYC)."]}}